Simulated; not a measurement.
{"series": "The ions of MoO2(acac)ₙ, in the gas", "what_changes": "the number of acac ligands, n", "about": "These values are gathered from the members' own records, and the series may have further members that aren't given here. A pair of members is compared in the methods that have both. The methods disagree on it if two put it in opposite orders, each by more than any stated margin, and it's otherwise too close to tell if one is within that margin. Signs are counted likewise. A percentage is null where the mean size is within the margin. Agreement between methods doesn't show that they're right.", "quantities": [{"quantity": "the vertical ionisation energy, in eV", "methods_and_checks": ["Single points in PySCF, in a triple-zeta basis with diffuse functions (quadruple zeta for CCSD(T)), on ωB97X-D3(BJ) structures, with a shared spin–orbit shift and, unless the value is vertical, zero-point energy. A member may never have been made. The check that follows covers only the members that are marked as within it. On 24 measured vertical ionisation energies of transition metals' compounds (d⁰ and d¹⁰ halides and oxides, metallocenes and two carbonyls), ωB97M-V is off by a mean of 0.22 eV (2.3%), which passes the limit of 5% that was set beforehand, as do its trends."], "members": [{"member": "MoO2", "note": "In the reference determinant of B2GP-PLYP-D3(BJ), MoO2⁺ at the neutral's structure is a mixture of spins (⟨S²⟩ is 1.34, against 0.75 for a pure doublet), which makes B2GP-PLYP-D3(BJ) less sure.", "ωB97M-V": 8.78, "PBE0-D3(BJ)": 8.85, "r²SCAN-D4": 8.77, "B2GP-PLYP-D3(BJ)": 9.39, "CCSD(T)": 8.55}, {"member": "MoO2(acac)", "ωB97M-V": 7.79, "PBE0-D3(BJ)": 7.66, "r²SCAN-D4": 7.36, "B2GP-PLYP-D3(BJ)": 7.26}, {"member": "MoO2(acac)2", "ωB97M-V": 8.81, "PBE0-D3(BJ)": 8.55, "r²SCAN-D4": 8.33, "B2GP-PLYP-D3(BJ)": 8.79}], "agreement": {"margin": 0.05, "all methods": {"on_each_member's_sign": {"agree": 3, "disagree": 0}, "on_each_pair's_order": {"agree": 2, "disagree": 0, "too_close_to_tell": 1}}, "PBE0-D3(BJ) against ωB97M-V": {"on_each_member's_sign": {"agree": 3, "disagree": 0}, "on_each_pair's_order": {"agree": 2, "disagree": 0, "too_close_to_tell": 1}, "mean_difference": -0.107, "mean_absolute_difference_as_percent_of_the_mean_size": 1.8, "mean_absolute_difference_in_changes_between_members_as_percent_of_their_mean_size": 32.4}, "r²SCAN-D4 against ωB97M-V": {"on_each_member's_sign": {"agree": 3, "disagree": 0}, "on_each_pair's_order": {"agree": 2, "disagree": 0, "too_close_to_tell": 1}, "mean_difference": -0.307, "mean_absolute_difference_as_percent_of_the_mean_size": 3.6, "mean_absolute_difference_in_changes_between_members_as_percent_of_their_mean_size": 46.1}, "B2GP-PLYP-D3(BJ) against ωB97M-V": {"on_each_member's_sign": {"agree": 3, "disagree": 0}, "on_each_pair's_order": {"agree": 2, "disagree": 0, "too_close_to_tell": 1}, "mean_difference": 0.02, "mean_absolute_difference_as_percent_of_the_mean_size": 4.6, "mean_absolute_difference_in_changes_between_members_as_percent_of_their_mean_size": 111.8}}}, {"quantity": "the adiabatic ionisation energy, in eV", "methods_and_checks": ["Single points in PySCF, in a triple-zeta basis with diffuse functions (quadruple zeta for CCSD(T)), on ωB97X-D3(BJ) structures, with a shared spin–orbit shift and, unless the value is vertical, zero-point energy. A member may never have been made. Each ion has the lowest form that any start reached. Other isomers weren't searched for, and may lie lower. The check that follows covers only the members that are marked as within it. On 23 measured adiabatic ionisation energies of transition metals' compounds (small oxides, carbonyls, Cp compounds and three monofluorides), ωB97M-V is off by a mean of 0.22 eV (2.9%), which passes the limit of 5% that was set beforehand, as do its trends."], "members": [{"member": "MoO2", "note": "It's within the check. In the reference determinant of B2GP-PLYP-D3(BJ), MoO2⁺ is a mixture of spins (⟨S²⟩ is 0.91, against 0.75 for a pure doublet), which makes B2GP-PLYP-D3(BJ) less sure.", "ωB97M-V": 8.63, "PBE0-D3(BJ)": 8.69, "r²SCAN-D4": 8.65, "B2GP-PLYP-D3(BJ)": 8.6, "CCSD(T)": 8.46}, {"member": "MoO2(acac)", "ωB97M-V": 7.26, "PBE0-D3(BJ)": 7.12, "r²SCAN-D4": 6.92, "B2GP-PLYP-D3(BJ)": 6.9}, {"member": "MoO2(acac)2", "ωB97M-V": 8.11, "PBE0-D3(BJ)": 8.06, "r²SCAN-D4": 8.04, "B2GP-PLYP-D3(BJ)": 8.13}], "agreement": {"margin": 0.05, "all methods": {"on_each_member's_sign": {"agree": 3, "disagree": 0}, "on_each_pair's_order": {"agree": 3, "disagree": 0}}, "PBE0-D3(BJ) against ωB97M-V": {"on_each_member's_sign": {"agree": 3, "disagree": 0}, "on_each_pair's_order": {"agree": 3, "disagree": 0}, "mean_difference": -0.0433, "mean_absolute_difference_as_percent_of_the_mean_size": 1.0, "mean_absolute_difference_in_changes_between_members_as_percent_of_their_mean_size": 14.6}, "r²SCAN-D4 against ωB97M-V": {"on_each_member's_sign": {"agree": 3, "disagree": 0}, "on_each_pair's_order": {"agree": 3, "disagree": 0}, "mean_difference": -0.13, "mean_absolute_difference_as_percent_of_the_mean_size": 1.8, "mean_absolute_difference_in_changes_between_members_as_percent_of_their_mean_size": 26.3}, "B2GP-PLYP-D3(BJ) against ωB97M-V": {"on_each_member's_sign": {"agree": 3, "disagree": 0}, "on_each_pair's_order": {"agree": 3, "disagree": 0}, "mean_difference": -0.123, "mean_absolute_difference_as_percent_of_the_mean_size": 1.7, "mean_absolute_difference_in_changes_between_members_as_percent_of_their_mean_size": 27.7}}}, {"quantity": "the adiabatic electron affinity, in eV", "methods_and_checks": ["Single points in PySCF, in a triple-zeta basis with diffuse functions (quadruple zeta for CCSD(T)), on ωB97X-D3(BJ) structures, with a shared spin–orbit shift and, unless the value is vertical, zero-point energy. A member may never have been made. Each ion has the lowest form that any start reached. Other isomers weren't searched for, and may lie lower. The check that follows covers only the members that are marked as within it. On 36 measured adiabatic electron affinities of transition metals' compounds (mostly oxides and carbonyls, with only two halides), ωB97M-V is off by a mean of 0.20 eV (9.8%), which passes the limit of 12% that was set beforehand, as do its trends."], "members": [{"member": "MoO2", "note": "It's within the check.", "ωB97M-V": 2.09, "PBE0-D3(BJ)": 2.06, "r²SCAN-D4": 1.97, "B2GP-PLYP-D3(BJ)": 1.87, "CCSD(T)": 2.07}, {"member": "MoO2(acac)", "note": "The singlet of MoO2(acac)⁻ lies too close to its triplet to be sure of its spin.", "ωB97M-V": 1.3, "PBE0-D3(BJ)": 1.45, "r²SCAN-D4": 1.52, "B2GP-PLYP-D3(BJ)": 1.22}, {"member": "MoO2(acac)2", "ωB97M-V": 1.36, "PBE0-D3(BJ)": 1.24, "r²SCAN-D4": 1.15, "B2GP-PLYP-D3(BJ)": 1.0}], "agreement": {"margin": 0.05, "all methods": {"on_each_member's_sign": {"agree": 3, "disagree": 0}, "on_each_pair's_order": {"agree": 2, "disagree": 1}}, "PBE0-D3(BJ) against ωB97M-V": {"on_each_member's_sign": {"agree": 3, "disagree": 0}, "on_each_pair's_order": {"agree": 2, "disagree": 1}, "mean_difference": 0.0, "mean_absolute_difference_as_percent_of_the_mean_size": 6.3, "mean_absolute_difference_in_changes_between_members_as_percent_of_their_mean_size": 34.2}, "r²SCAN-D4 against ωB97M-V": {"on_each_member's_sign": {"agree": 3, "disagree": 0}, "on_each_pair's_order": {"agree": 2, "disagree": 1}, "mean_difference": -0.0367, "mean_absolute_difference_as_percent_of_the_mean_size": 11.6, "mean_absolute_difference_in_changes_between_members_as_percent_of_their_mean_size": 54.4}, "B2GP-PLYP-D3(BJ) against ωB97M-V": {"on_each_member's_sign": {"agree": 3, "disagree": 0}, "on_each_pair's_order": {"agree": 2, "disagree": 1}, "mean_difference": -0.22, "mean_absolute_difference_as_percent_of_the_mean_size": 13.9, "mean_absolute_difference_in_changes_between_members_as_percent_of_their_mean_size": 35.4}}}, {"quantity": "the peak of the total cross section for ionisation by electrons, in Å²", "methods_and_checks": ["The binary-encounter-Bethe (BEB) model, on PySCF's Hartree–Fock orbitals with its threshold moved to DFT's ionisation energy, or on G₀W₀'s levels from ωB97X-D3(BJ). Both have core potentials beyond Ne. On 1 measured peak cross section of a transition metal's compound, BEB on Hartree–Fock's levels is off by 0.30 Å² (2.0%), but that is too few to judge."], "members": [{"member": "MoO2", "BEB on Hartree–Fock's levels": 7.2, "BEB on G₀W₀'s levels": 8.56}, {"member": "MoO2(acac)", "BEB on Hartree–Fock's levels": 19.1, "BEB on G₀W₀'s levels": 22.9}, {"member": "MoO2(acac)2", "BEB on Hartree–Fock's levels": 32.4, "BEB on G₀W₀'s levels": 39.1}], "agreement": {"BEB on G₀W₀'s levels against BEB on Hartree–Fock's levels": {"on_each_member's_sign": {"agree": 3, "disagree": 0}, "on_each_pair's_order": {"agree": 3, "disagree": 0}, "mean_difference": 3.95, "mean_absolute_difference_as_percent_of_the_mean_size": 20.2, "mean_absolute_difference_in_changes_between_members_as_percent_of_their_mean_size": 21.2}}}, {"quantity": "the mean static electronic polarisability, in Å³", "methods_and_checks": ["ωB97M-V without its VV10 term, in PySCF, with all electrons in x2c-TZVPPall and diffuse functions. The polarisability is the electronic part alone, from the dipole in small static fields. The check that follows covers only the members that are marked as within it. On 16 measured polarisabilities (of hydrides, halides, three metallocenes and OsO4), ωB97M-V is off by a mean of 0.31 Å³ (3.6%), which passes the limit of 6% that was set beforehand, as do its trends."], "members": [{"member": "MoO2", "ωB97M-V": 7.73}, {"member": "MoO2(acac)", "ωB97M-V": 16.8}, {"member": "MoO2(acac)2", "ωB97M-V": 27.4}]}]}